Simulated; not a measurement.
{"formula": "MoSeS", "space_group": "R3m", "property": "point defect", "of": {"defect": "Se on S's site"}, "method": {"name": "HSE06 supercell at one k-point, with the atoms held where r²SCAN+rVV10 left them after a search in PBEsol, and corrected for its size", "program": "VASP 6.6.1, with our DFT code for the band gap and the permittivities, and pydefect 0.10.1 for the correction", "known_error": "This sort of defect wasn't checked systematically, but donors' levels deeper than 0.1 eV were 0.3 eV from measured ones on average, and anion vacancies' 0.5 eV."}, "notes": ["Charges from +2 to −2 were calculated, in a supercell of 48 atoms whose images lie 9.8 Å apart. There, at one mean-value k-point, away from Γ, VASP relaxed twelve defect structures with PBEsol, and then, with r²SCAN+rVV10, the best at each charge that the defect held. A relaxation stops, often at its first step in the second functional, once it is predicted to gain under 4 meV more in the first or 8 meV in the second, and that gain is counted. One that runs out of steps may have up to 50 meV left. The size correction (after Kumagai and Oba) uses a static permittivity of 6.6 to 16.0 by axis.", "VASP then ran HSE06 on one of the defect's structures and on the perfect cell, with the atoms held. Those are the states that were stable in r²SCAN or might become so, and the hybrid hasn't tested any other charge. The valence-band top is the perfect cell's highest level, moved by r²SCAN's step from its k-point to the true top, and the gap of 1.4 eV is HSE06's by our DFT code.", "An electron that might trap itself beside it wasn't sought. Only the nearest neighbours are listed, so longer bonds may be left out."], "caution": "The crystal's structure or ground state is in some doubt; see the notes after the results.", "values": {"host_band_gap_eV": 1.37, "stable_charges": [0], "transition_levels": []}, "structure": {"cell": {"a": 3.24, "c": 19.014}, "sites": [["Mo", "3a", 0, 0, 0], ["Se", "3a", 0, 0, 0.4223], ["S", "3a", 0, 0, 0.2534]], "relaxed_in": "r²SCAN+rVV10", "starting_structure": "a calculated one from the Open Quantum Materials Database"}, "ground_state": {"method": "r²SCAN+rVV10", "program": "our DFT code", "energy_above_hull_meV_per_atom": 7, "magnetic_order": "none"}, "notes_on_the_results": {"notes": ["The defect is neutral at every Fermi level, with no level found in the gap. No positive state was found to be stable in the gap. No negative state was found to be stable in the gap.", "Counting from the valence-band top, the study from r²SCAN+rVV10's energies, in the same gap, has no level in the gap.", "At a charge of 0, it has 3 Mo at 2.53 Å, where S had 3 Mo at 2.41 Å.", "The remaining notes are on the crystal's structure and ground state.", "At its size, the gap in r²SCAN+rVV10 is typically 20 to 40% too narrow, by our tests, and can be under half the real one."]}, "run_times": {"this_property": ["Our DFT code, r²SCAN single point, 2 runs (3 atoms): 4 s (196 k-points) and 4 s (722 k-points) on 4 vCPUs (AMD EPYC).", "Our DFT code, r²SCAN single point with band energies, 3 runs (3 atoms): from 3 s (196 k-points, bands at 37 k-points) to 7 s (432 k-points, bands at 4 k-points) on 4 vCPUs (AMD EPYC), summing to 15 s.", "Our DFT code, HSE06 single point with band energies (3 atoms, 432 k-points, bands at 3 k-points): 31 s on 16 vCPUs (AMD EPYC).", "Our DFT code, r²SCAN DFPT Γ-point phonons, permittivity and Born charges with their ground state (3 atoms, 338 k-points, further k-points of its own for the field's response): 37 s on 4 vCPUs (AMD EPYC).", "pydefect, finite-size charge corrections, 11 runs: 2 to 3 s each on 4 vCPUs (AMD EPYC), summing to 26 s.", "Its runs, timed or not, include those on the perfect crystal, and the semilocal search for the defect's structures."]}}